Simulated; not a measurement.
{"formula": "SrPt2SnSb", "space_group": "P2_1/m", "property": "optical response and colour of a metal", "method": {"name": "r²SCAN", "program": "dft", "known_error": "In our tests on 21 metals, its reflectance near 633 nm missed the measured one by 4 percentage points in the median, but by 19 to 28 in copper, TiN and AuAl₂, and in an earlier test by 38 in VN."}, "notes": ["The spectrum is that of independent particles, without local fields or spin–orbit coupling. The free electrons' damping isn't calculated, but taken as 0.1 eV. The transitions between bands are smeared by 0.1 eV, and their lifetimes, which would smooth peaks and dips, are left out.", "A reflectance is a flat surface's at normal incidence, and the colour is that of its mirror reflection in daylight. They and ε are means over polarisations. The film is free-standing and has that mean ε, and the sunlight is AM1.5G. The sphere is far smaller than the wavelength, and a value for a range is a mean over photon energy.", "The lowest plasmon is taken as the first energy at which ε₁ rises through zero with an ε₂ under 2, or under 5 if that zero is sharp. The strongest peak of energy loss can lie far higher. Over 8 eV ε₁ often grazes zero, so the plasmon can be many eV wide, and another zero could have counted. Its energy hasn't been tested against measurement."], "structure": {"cell": {"a": 4.688, "b": 4.62, "c": 10.682, "beta": 91.97}, "sites": [["Sr", "2e", 0.2404, 0.25, 0.2436], ["Pt", "2e", 0.2621, 0.25, 0.6283], ["Pt", "2e", 0.8062, 0.25, 0.0027], ["Sn", "2e", 0.7525, 0.25, 0.5011], ["Sb", "2e", 0.2916, 0.25, 0.8765]], "relaxed_in": "r²SCAN", "starting_structure": "a calculated one from the Open Quantum Materials Database"}, "values": {"unscreened_plasma_energy_of_free_electrons_eV": 4.74, "least_unscreened_plasma_energy_over_polarisations_eV": 3.98, "polarisation_of_plasmon_and_onset": "in the direction in which the crystal conducts best", "lowest_plasmon_eV": 12.78, "interband_onset_eV": null, "reflectance_percent": {"450 nm": 37, "550 nm": 56, "633 nm": 60, "650 nm": 60}, "permittivity_at_633_nm": {"ε1": -5.9, "ε2": 14}, "interband_ε2": {"0.5 eV": 43, "0.75 eV": 28, "1 eV": 25, "1.25 eV": 22, "1.5 eV": 18, "2 eV": 13, "3 eV": 6.3, "5 eV": 6.7}, "plasmonic_quality_−ε1/ε2_at_633_nm": 0.42, "colour_CIELAB": {"L*": 79, "a*": -2, "b*": 18, "C*": 18}, "sunlight_absorbed_by_an_opaque_piece_percent": 41, "daylight_through_a_10_nm_film_percent": 38, "width_of_hyperbolic_range_eV": 0.0, "absorption_of_a_small_sphere_in_water_um2_per_um3": {"400 to 700 nm": 27, "700 to 1350 nm": 6.4}, "mean_interband_ε2_from_800_to_2500_nm": 26}, "ground_state": {"method": "r²SCAN", "program": "dft", "energy_above_hull_meV_per_atom": 16, "magnetic_order": "none"}, "notes_on_the_results": {"notes": ["The free electrons' plasma energy is 4.74 eV (5.1 along b, 5.0 at 12° from a and 4.0 at 14° from c). The plasmon is given for light polarised in the direction in which the crystal conducts best. That polarisation's ε₁ first rises through zero at 2.96 eV, but with an ε₂ of 6.7 that is too damped to count as a plasmon. The lowest zero that is sharp, or has little loss, is the plasmon at 12.78 eV.", "Up to 8 eV, the mean ε₂ of the transitions between bands has a local peak of 7.6 at 3.6 eV. For light polarised in the direction in which the crystal conducts best, the ε₂ of the transitions between bands is already over 1 at 0.3 eV, the lowest energy that is looked at, so no onset is given. A clear window, in which it stays under 1 just above the plasmon, is looked for only where the plasmon lies under 5 eV.", "At 633 nm, by axis, ε is −9.9 + 9.3i at 7° from c, −5.5 + 18i nearly perpendicular to the bc plane and −2.4 + 14i along b. Depending on the polarisation, the reflectance runs from 52 to 69%, a contrast of 17 points.", "Between 0.5 and 5 eV, a small sphere of it in water absorbs with its most prominent peak at 2.57 eV, where its cross-section for each volume is 39 μm² per μm³ and ε is −1.7 + 3.6i for the polarisation that absorbs most. By 5 eV that cross-section has risen further, to 55. The sphere's plasmon needs ε₁ near −3.5 and a small ε₂.", "From 2.68 eV to 3.62 eV, ε₁ is negative for one polarisation and positive for another, and that is the widest of several such stretches. But to count as hyperbolic it has to be larger in size than ε₂ in both, and no such range is 0.05 eV wide. Within that stretch it comes nearest at 2.77 eV, where ε is −2.5 + 8.0i at 21° from a and 1.1 + 3.5i at 19° from c."]}, "run_times": {"this_property": ["r²SCAN single point with independent-particle optics (10 atoms, 252 k-points, 126-point k-mesh for the optics, 173 bands, k·p interpolation between the k-points): 2.6 min on 4 vCPUs (AMD EPYC)."]}}